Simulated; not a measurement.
{"formula": "Sr3SnTe4", "space_group": "P4/mmm", "property": "phonon spectrum", "method": {"name": "harmonic phonons by finite displacements in r²SCAN+rVV10", "program": "Our DFT code for the forces and phonopy 4.13 for the interpolation, with our own scripts for the force constants and sums", "known_error": "In our tests of r²SCAN, 11 of 136 crystals with a measured structure had an imaginary mode, and in 7 crystals whose lowest mode was at 20i to 73i cm⁻¹, VASP's lay within 9 cm⁻¹ of it."}, "notes": ["The force constants are from frozen waves at 6 distinct wavevectors, on a superlattice that is at least 9 Å across.", "The LO–TO splitting is from Born charges and ε∞ found by perturbation theory in our DFT code with r²SCAN.", "The optical frequencies at Γ are without the shift of the longitudinal modes.", "The zone's boundary is listed only where a wave doubles the cell.", "The dispersion's lines are in the reciprocal axes of the conventional cell, and run from Γ up to the wave that doubles the primitive cell. A point with * is interpolated, which is least sure for the lowest branches, and can make a real mode imaginary. At ζ = 0 the longitudinal modes have their shift for that direction. On a superlattice under 10 Å across, a low mode with * can be off by half or more, as one was in our test of HfVGe.", "A negative frequency is an imaginary one.", "The values leave out spin–orbit coupling.", "The remaining notes are on the crystal's structure and ground state.", "Without spin–orbit coupling, a narrow gap in r²SCAN+rVV10 of a compound of Sb, Te, Hg or Tl can be too wide as well as too narrow.", "With spin–orbit coupling a gap in r²SCAN+rVV10 is usually too narrow, so it needn't be nearer the real one than the gap without."], "caution": "Some of these results are doubtful; see the notes after them.", "values": {"has_imaginary_modes": true, "most_imaginary_frequency_cm-1": -66, "most_imaginary_at": "Γ", "highest_frequency_cm-1": 164, "optical_frequencies_at_gamma_cm-1": [-66, -66, 33, 33, 34, 34, 45, 45, 60, 71, 93, 102, 120, 129, 132, 132, 134, 134, 135, 135, 140], "highest_longitudinal_frequency_at_gamma_cm-1": 164, "frequencies_at_zone_boundary_cm-1": {"Z": [-66, -66, 19, 19, 20, 20, 39, 39, 45, 45, 48, 55, 85, 90, 100, 120, 132, 132, 134, 134, 135, 135, 151, 156], "M": [-55, -55, 44, 46, 48, 48, 59, 59, 63, 63, 64, 71, 71, 90, 100, 106, 114, 137, 137, 137, 140, 140, 141, 141], "A": [-55, -55, 51, 51, 54, 54, 59, 65, 65, 69, 70, 71, 71, 72, 75, 112, 123, 137, 137, 138, 140, 140, 141, 141], "X": [50, 52, 52, 62, 78, 82, 86, 91, 93, 95, 95, 95, 102, 103, 104, 105, 107, 110, 113, 120, 138, 139, 149, 150], "R": [52, 60, 67, 68, 69, 70, 78, 85, 93, 94, 96, 96, 103, 104, 105, 108, 108, 109, 109, 127, 130, 144, 145, 153]}, "dispersion_cm-1": {"(ζ, 0, 0)": {"ζ = 0": [-66, 0, 0, 0, 33, 33, 34, 34, 45, 45, 57, 60, 71, 93, 102, 120, 129, 133, 134, 134, 135, 135, 140, 156], "ζ = 1/8*": [-57, 17, 27, 31, 42, 43, 43, 43, 52, 58, 62, 62, 70, 96, 102, 108, 125, 131, 132, 132, 138, 142, 144, 155], "ζ = 1/4*": [-26, 33, 51, 52, 53, 60, 60, 61, 67, 68, 73, 82, 82, 98, 101, 104, 123, 125, 125, 125, 138, 146, 149, 153], "ζ = 3/8*": [42, 44, 55, 59, 70, 72, 78, 80, 81, 84, 92, 93, 96, 99, 108, 109, 114, 114, 115, 120, 138, 143, 149, 151], "ζ = 1/2": [50, 52, 52, 62, 78, 82, 86, 91, 93, 95, 95, 95, 102, 103, 104, 105, 107, 110, 113, 120, 138, 139, 149, 150]}, "(ζ, ζ, 0)": {"ζ = 0": [-66, 0, 0, 0, 33, 33, 34, 34, 45, 45, 57, 60, 71, 93, 102, 120, 129, 133, 134, 134, 135, 135, 140, 156], "ζ = 1/8*": [-55, 23, 28, 38, 44, 46, 50, 54, 59, 63, 67, 69, 74, 98, 101, 103, 120, 136, 136, 137, 137, 141, 142, 149], "ζ = 1/4*": [-38, 39, 40, 45, 54, 57, 58, 60, 67, 78, 92, 94, 99, 100, 103, 106, 111, 128, 131, 135, 138, 139, 140, 141], "ζ = 3/8*": [-46, -32, 45, 48, 50, 57, 60, 62, 70, 71, 76, 83, 90, 92, 101, 107, 115, 132, 134, 134, 137, 139, 140, 141], "ζ = 1/2": [-55, -55, 44, 46, 48, 48, 59, 59, 63, 63, 64, 71, 71, 90, 100, 106, 114, 137, 137, 137, 140, 140, 141, 141]}, "(0, 0, ζ)": {"ζ = 0": [-66, -66, 0, 0, 0, 33, 33, 34, 34, 45, 45, 66, 84, 93, 111, 128, 129, 133, 133, 134, 134, 135, 135, 164], "ζ = 1/8*": [-66, -66, 5, 5, 13, 31, 31, 36, 36, 45, 45, 68, 80, 95, 110, 123, 133, 133, 134, 134, 135, 135, 135, 163], "ζ = 1/4*": [-65, -65, 10, 10, 27, 28, 28, 37, 37, 45, 45, 70, 75, 97, 104, 121, 132, 132, 134, 134, 135, 135, 142, 161], "ζ = 3/8*": [-65, -65, 15, 15, 24, 24, 38, 38, 39, 45, 45, 62, 79, 96, 99, 120, 132, 132, 134, 134, 135, 135, 148, 158], "ζ = 1/2": [-66, -66, 19, 19, 20, 20, 39, 39, 45, 45, 48, 55, 85, 90, 100, 120, 132, 132, 134, 134, 135, 135, 151, 156]}}, "density_of_states": {"bin_width_cm-1": 10, "percent_of_modes": [0, 0, 1, 2, 6, 11, 10, 10, 7, 8, 7, 6, 7, 11, 8, 2, 0], "percent_imaginary": 3.6}, "mean_frequency_cm-1": null, "zero_point_energy_meV_per_atom": null, "vibrational_entropy_J_per_K_mol_atoms": null, "isochoric_heat_capacity_J_per_K_mol_atoms": null}, "structure": {"cell": {"a": 4.657, "c": 13.226}, "sites": [["Sr", "1a", 0, 0, 0], ["Sr", "2h", 0.5, 0.5, 0.2523], ["Sn", "1b", 0, 0, 0.5], ["Te", "1c", 0.5, 0.5, 0], ["Te", "1d", 0.5, 0.5, 0.5], ["Te", "2g", 0, 0, 0.2547]], "relaxed_in": "r²SCAN+rVV10", "starting_structure": "a calculated one, made by putting other elements into a structure from the Materials Project or the Crystallography Open Database and relaxing it with the learned potential PET-OMat"}, "ground_state": {"method": "r²SCAN+rVV10", "program": "our DFT code", "energy_above_hull_meV_per_atom": 24, "magnetic_order": "none"}, "notes_on_the_results": {"notes": ["There are imaginary modes at 4 of the 6 wavevectors that were calculated. The lowest calculated mode is 66i cm⁻¹ at Γ. It has 52% of its kinetic energy on Sn and 48% on Te, and moves the atoms mostly perpendicular to c. So the crystal would distort at 0 K, unless zero-point motion prevents it. Heat can make such a structure stable, which harmonic phonons can't show.", "The sums over the modes don't count as values, since they need every mode to be real. With every imaginary mode, which is 3.6% of all, taken as a real one of the same size, the sums over the zone give a mean frequency of 91 cm⁻¹, a zero-point energy of 17.0 meV per atom, and at 298 K an entropy of 47.9 and a heat capacity of 24.5 J/(K·mol of atoms)."]}, "run_times": {"this_property": ["Our DFT code, r²SCAN+rVV10 single point (8 atoms, 256 k-points): 18 s on 4 vCPUs (AMD EPYC).", "Our DFT code, r²SCAN+rVV10 single point, 32 runs: from 19 s (8 atoms, 256 k-points) to 47 s (16 atoms, 128 k-points) on 16 vCPUs (AMD EPYC), summing to 17 min.", "Our DFT code, r²SCAN DFPT permittivity and Born charges with their ground state (8 atoms, 100 k-points, 363-point k-mesh for the density and further k-points of its own for the field's response): 74 s on 16 vCPUs (AMD EPYC).", "phonopy, phonon spectrum and thermal properties from given force constants (8 atoms): 2 s on 4 vCPUs (AMD EPYC).", "phonopy, phonon density of states from given force constants (8 atoms): 1 s on 4 vCPUs (AMD EPYC).", "phonopy, phonon dispersion from given force constants (8 atoms): 2 s on 4 vCPUs (AMD EPYC).", "Together these used 4.8 vCPU-hours."]}}